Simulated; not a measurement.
{"material": "amorphous SiO₂/largely crystalline HfO₂ with an oxide layer of 75% Ta and 25% Y", "family": "dipole layers between amorphous silica and largely crystalline hafnia", "design": {"dopant": "Ta", "codopant": "Y", "share": 25}, "added_cations_1e14_per_cm2": {"Ta": 5.44, "Y": 1.81}, "method": "Learned potentials made this structure. NEP89 quenched the two films, and PET-MAD relaxed them, and then, with every mass set to 25 u, melted the middle of the stack at 5000 K, held it at 3200 K for 4.5 ps, cooled it to 1400 K in 9 ps and then to 100 K, and relaxed it. r²SCAN at 500 eV (PAW, Γ point, dipole correction) then relaxed it for up to 12 steps, towards 0.12 eV/Å. Atoms tagged 0 stayed where the potentials put them, and those tagged 2 moved as one body. The undoped stacks' and crystalline oxides' values were calculated beforehand in the DFT code, with the same PAW files. A threshold shift is the vacuum step of a blank, which is the same stack with a layer of HfO₂, less this stack's.", "check_against_measurements": "This method missed its check: for six elements, differences between mean shifts were 0.32 V off, where 0.25 was allowed and predicting no change gives 0.44. That supports a large change's direction, and not its size. The other quantities are unchecked. Measured with Y alone, in other stacks: −0.14 V for 0.1 nm of its oxide, and −0.22 V for 0.7 nm (Zheng et al., IEEE Transactions on Electron Devices, 2022).", "limits": "There is no silicon channel, gate metal or fixed charge, and the layer was put at the interface by hand. The potentials have no explicit long-range electrostatics. PET-MAD's energies favour large dipoles more than r²SCAN's do, so it probably exaggerates differences between layers. The slab's free faces can set its gap. The melt's height is fixed by an assumed volume for each oxide, which the added thickness mostly repeats.", "note": "This is one small glass. Its step scatters from glass to glass by 0.6 to 1.2 V, depending on the layer, so only the mean of many is a prediction. A state's shares are as the DFT code divides it among the atoms, and another division would give other shares.", "zero_of_the_shifts": "The blank only adds HfO₂ to HfO₂, which should shift nothing, yet its vacuum step lies 0.26 ± 0.05 V from that of the stack with no layer, for an unknown cause. So the zero of these shifts is unsure by about that much, and those from the blank were mostly more negative than the measured ones. This layer's mean shift is negative from the blank and positive from the stack with no layer, so the calculation doesn't show which way it moves a threshold.", "threshold_shift_of_all_cells_V": {"mean": -0.207, "standard_error": 0.069, "cells": 126, "mean_from_the_stack_with_no_layer": 0.056}, "r2SCAN": {"vacuum_step_hafnia_less_silica_eV": -1.227, "slab_gap_eV": 3.874, "highest_filled_state_shares": {"Si": 0.0, "O": 0.95, "Hf": 0.04, "Ta": 0.0, "Y": 0.0}, "lowest_empty_state_shares": {"Si": 0.0, "O": 0.31, "Hf": 0.08, "Ta": 0.6, "Y": 0.0}, "threshold_shift_V": -0.556, "largest_force_left_eV_per_angstrom": 0.097, "dopants": {"Ta": {"effective_coordination_number": 4.97, "oxygen_bond_angstrom": 1.927, "share_of_its_oxygens_on_Si": 0.18, "share_of_its_oxygens_on_Hf": 0.68}, "Y": {"effective_coordination_number": 5.51, "oxygen_bond_angstrom": 2.269, "share_of_its_oxygens_on_Si": 0.2, "share_of_its_oxygens_on_Hf": 0.8}}, "Si_O_Si_bridges": 44, "oxygens_on_one_Si": 8, "O_O_bonds": 0}, "structure_from_the_learned_potentials": {"cell_angstrom": [10.5, 10.5, 30.0], "elements": "Si Si Si O O Si O Si O O O O O Si O Si O Si O O O Si O O Si O O O O O Si Si Si O Si Si O Si O O O O Si O Si O O O O O Si Si O O O Si Si O O O Si O O Si O O O O O O O O O O Hf O Hf Hf Hf O O Hf O O O O O O Hf Hf O Hf Hf O O Hf Hf O O Hf Hf Hf O O O Hf O Hf O Hf Hf O O O O O Hf O O Hf O O O O O O O O O O Hf O O O O O Hf O O Hf O O O Hf Ta O Y O O O O Ta O Ta Ta O O Y O O O Ta O O O O O Ta O O", "tags": "01111111100001010101110111110010001100111110011111000000000100001001011121112222112112211221212212122121211122121112112211112121121122212122222111111111111111111111111111", "positions_angstrom": [[6.223, 4.49, 6.73], [6.352, 4.364, 9.857], [8.517, 2.562, 10.98], [4.525, 3.817, 13.236], [0.512, 9.952, 13.986], [1.355, 5.603, 11.076], [0.931, 4.99, 9.629], [10.028, 9.216, 12.932], [0.296, 5.513, 12.31], [4.187, 0.811, 6.079], [7.568, 8.087, 6.181], [6.368, 3.982, 8.257], [7.666, 4.291, 5.982], [5.025, 7.818, 12.362], [9.73, 7.758, 7.662], [5.613, 3.653, 14.462], [4.166, 2.169, 8.273], [8.566, 3.024, 14.005], [9.373, 4.705, 7.916], [8.99, 2.389, 12.536], [2.886, 0.967, 12.752], [3.598, 10.45, 11.702], [4.89, 8.663, 6.534], [2.817, 8.876, 18.774], [7.443, 9.005, 12.033], [7.203, 5.727, 9.903], [7.949, 7.832, 11.014], [6.724, 10.015, 10.977], [3.679, 10.112, 8.372], [10.27, 10.38, 7.389], [7.413, 0.042, 9.584], [9.988, 9.17, 8.403], [6.169, 7.696, 6.99], [6.127, 0.39, 8.554], [6.76, 7.249, 10.054], [4.182, 4.919, 12.089], [9.416, 6.224, 5.632], [9.2, 7.764, 6.127], [9.674, 3.374, 10.239], [2.641, 4.818, 11.651], [1.431, 6.616, 14.796], [0.139, 9.262, 11.454], [1.355, 8.72, 10.539], [8.571, 9.499, 9.08], [10.389, 3.931, 8.928], [5.341, 7.543, 10.796], [8.359, 1.246, 10.074], [7.087, 3.286, 10.8], [1.722, 7.182, 10.832], [8.697, 2.074, 15.346], [9.216, 4.729, 6.286], [3.746, 9.859, 6.752], [6.428, 7.874, 8.613], [5.076, 3.48, 6.124], [2.205, 9.547, 6.212], [0.645, 10.102, 6.056], [0.906, 2.618, 6.387], [0.977, 9.071, 9.023], [0.717, 1.18, 5.584], [4.973, 4.656, 10.676], [3.995, 2.358, 6.653], [5.842, 6.102, 6.691], [2.51, 2.918, 6.261], [4.596, 0.791, 9.035], [4.452, 0.857, 10.651], [0.59, 2.769, 8.007], [10.373, 3.712, 5.71], [2.538, 9.734, 10.783], [10.183, 8.895, 5.361], [6.431, 8.268, 13.065], [5.768, 5.056, 15.205], [4.407, 6.398, 12.816], [9.72, 4.648, 22.817], [5.324, 2.449, 15.534], [8.208, 4.65, 19.105], [4.458, 5.909, 20.99], [0.971, 0.513, 23.11], [6.22, 8.422, 24.207], [2.716, 3.175, 24.209], [6.22, 9.896, 22.818], [7.091, 1.242, 18.71], [9.768, 1.748, 20.569], [6.219, 1.923, 22.624], [0.757, 8.577, 20.05], [2.385, 6.294, 18.689], [4.468, 1.878, 24.582], [0.97, 1.884, 24.582], [4.526, 0.752, 20.917], [6.404, 2.131, 20.389], [9.719, 3.177, 24.209], [2.721, 9.898, 22.823], [9.646, 7.255, 20.495], [6.216, 3.174, 24.209], [8.969, 8.034, 18.633], [0.97, 7.132, 24.583], [9.723, 8.426, 24.211], [10.48, 2.443, 16.601], [2.72, 1.926, 22.624], [1.656, 3.083, 17.541], [4.469, 0.512, 23.109], [4.467, 5.76, 23.102], [4.381, 10.025, 19.242], [6.223, 7.172, 22.62], [7.532, 5.924, 17.581], [7.965, 1.879, 24.58], [7.998, 9.832, 19.262], [5.344, 6.452, 18.807], [2.587, 2.107, 20.504], [7.97, 7.129, 24.576], [0.969, 5.765, 23.106], [6.09, 7.459, 20.515], [0.966, 4.326, 24.636], [4.456, 2.599, 19.387], [1.003, 6.17, 21.028], [1.077, 0.77, 21.085], [4.468, 4.32, 24.63], [1.082, 4.616, 18.846], [0.477, 0.612, 17.038], [9.726, 1.928, 22.625], [2.72, 8.424, 24.209], [6.139, 9.014, 19.095], [9.895, 5.685, 19.218], [7.898, 0.661, 20.992], [4.325, 8.476, 20.76], [7.968, 4.321, 24.631], [7.954, 8.509, 20.836], [9.722, 9.898, 22.822], [8.039, 9.679, 17.053], [9.894, 0.183, 19.241], [6.219, 4.645, 22.817], [2.527, 7.467, 20.416], [8.267, 3.13, 20.528], [4.471, 7.127, 24.576], [2.718, 7.175, 22.622], [9.73, 7.178, 22.623], [2.76, 4.138, 20.042], [7.968, 5.76, 23.104], [0.686, 3.058, 20.167], [2.716, 4.648, 22.82], [7.969, 0.51, 23.109], [4.472, 9.568, 24.634], [7.968, 9.57, 24.635], [0.972, 9.574, 24.639], [5.413, 6.216, 16.722], [1.848, 6.919, 16.736], [7.876, 5.984, 20.796], [3.683, 2.197, 17.122], [9.406, 4.395, 14.365], [4.92, 0.409, 17.507], [8.542, 9.86, 12.861], [9.737, 7.679, 13.258], [4.476, 4.709, 19.355], [4.188, 9.204, 12.567], [10.302, 6.095, 14.086], [8.177, 7.674, 16.87], [6.267, 4.088, 19.64], [4.288, 4.49, 17.482], [6.817, 0.912, 16.544], [2.916, 0.618, 15.64], [0.918, 8.523, 17.137], [6.481, 7.795, 16.112], [1.79, 0.846, 14.288], [9.418, 3.357, 18.035], [7.014, 3.32, 13.734], [2.5, 0.8, 18.874], [3.65, 7.08, 16.343], [0.808, 5.392, 16.929], [1.08, 9.921, 18.478], [9.314, 6.964, 15.61], [0.953, 2.411, 14.734]]}, "structure_after_r2SCAN": {"cell_angstrom": [10.5, 10.5, 30.0], "elements": "Si Si Si O O Si O Si O O O O O Si O Si O Si O O O Si O O Si O O O O O Si Si Si O Si Si O Si O O O O Si O Si O O O O O Si Si O O O Si Si O O O Si O O Si O O O O O O O O O O Hf O Hf Hf Hf O O Hf O O O O O O Hf Hf O Hf Hf O O Hf Hf O O Hf Hf Hf O O O Hf O Hf O Hf Hf O O O O O Hf O O Hf O O O O O O O O O O Hf O O O O O Hf O O Hf O O O Hf Ta O Y O O O O Ta O Ta Ta O O Y O O O Ta O O O O O Ta O O", "tags": "01111111100001010101110111110010001100111110011111000000000100001001011121112222112112211221212212122121211122121112112211112121121122212122222111111111111111111111111111", "positions_angstrom": [[6.223, 4.49, 6.73], [6.352, 4.364, 9.849], [8.508, 2.54, 10.924], [4.452, 3.752, 13.135], [0.478, 9.75, 14.09], [1.284, 5.528, 11.044], [0.983, 4.943, 9.565], [10.109, 9.117, 12.89], [0.185, 5.215, 12.194], [4.187, 0.811, 6.079], [7.568, 8.087, 6.181], [6.368, 3.982, 8.257], [7.666, 4.291, 5.982], [5.073, 7.812, 12.385], [9.73, 7.758, 7.662], [5.544, 3.481, 14.326], [4.166, 2.169, 8.273], [8.475, 2.859, 13.911], [9.373, 4.705, 7.916], [8.978, 2.263, 12.46], [2.667, 0.784, 12.575], [3.598, 10.324, 11.657], [4.89, 8.663, 6.534], [2.676, 8.642, 18.552], [7.492, 8.979, 12.007], [7.212, 5.719, 9.906], [7.984, 7.83, 10.964], [6.785, 10.043, 10.996], [3.679, 10.112, 8.372], [10.27, 10.38, 7.389], [7.417, 0.046, 9.564], [9.988, 9.17, 8.403], [6.169, 7.696, 6.99], [6.127, 0.39, 8.554], [6.773, 7.241, 10.041], [4.169, 4.925, 12.048], [9.416, 6.224, 5.632], [9.2, 7.764, 6.127], [9.664, 3.39, 10.232], [2.632, 4.882, 11.622], [1.306, 6.318, 14.668], [0.327, 9.463, 11.49], [1.375, 8.685, 10.526], [8.571, 9.499, 9.08], [10.389, 3.931, 8.928], [5.379, 7.563, 10.812], [8.362, 1.277, 9.954], [7.08, 3.276, 10.781], [1.446, 7.126, 10.862], [8.627, 1.923, 15.25], [9.216, 4.729, 6.286], [3.746, 9.859, 6.752], [6.428, 7.874, 8.613], [5.076, 3.48, 6.124], [2.205, 9.547, 6.212], [0.645, 10.102, 6.056], [0.906, 2.618, 6.387], [0.977, 9.071, 9.023], [0.717, 1.18, 5.584], [4.966, 4.672, 10.642], [3.995, 2.358, 6.653], [5.842, 6.102, 6.691], [2.51, 2.918, 6.261], [4.596, 0.791, 9.035], [4.418, 0.811, 10.646], [0.59, 2.769, 8.007], [10.373, 3.712, 5.71], [2.798, 9.34, 10.708], [10.183, 8.895, 5.361], [6.508, 8.221, 13.055], [5.816, 4.865, 15.066], [4.447, 6.381, 12.808], [9.545, 4.444, 22.558], [5.182, 2.287, 15.373], [8.024, 4.458, 18.91], [4.283, 5.742, 20.736], [0.796, 0.309, 22.851], [6.045, 8.218, 23.948], [2.541, 2.971, 23.95], [6.045, 9.691, 22.559], [6.962, 1.096, 18.471], [9.58, 1.622, 20.272], [6.044, 1.719, 22.365], [0.614, 8.368, 19.85], [2.325, 6.065, 18.503], [4.293, 1.674, 24.323], [0.794, 1.679, 24.323], [4.362, 0.565, 20.671], [6.229, 1.948, 20.157], [9.544, 2.973, 23.95], [2.546, 9.694, 22.564], [9.483, 7.092, 20.254], [6.041, 2.97, 23.95], [8.816, 7.86, 18.402], [0.794, 6.927, 24.324], [9.548, 8.222, 23.952], [10.4, 2.28, 16.515], [2.545, 1.722, 22.365], [1.526, 2.88, 17.548], [4.294, 0.308, 22.85], [4.292, 5.556, 22.844], [4.226, 9.817, 19.018], [6.048, 6.968, 22.361], [7.429, 5.746, 17.345], [7.79, 1.675, 24.321], [7.843, 9.664, 19.026], [5.216, 6.27, 18.575], [2.408, 1.905, 20.274], [7.795, 6.925, 24.317], [0.794, 5.561, 22.847], [5.959, 7.275, 20.276], [0.79, 4.122, 24.377], [4.284, 2.426, 19.152], [0.868, 5.928, 20.745], [0.886, 0.569, 20.804], [4.293, 4.116, 24.371], [0.925, 4.479, 18.806], [0.425, 0.426, 16.82], [9.55, 1.724, 22.367], [2.545, 8.22, 23.95], [5.998, 8.828, 18.876], [9.69, 5.498, 19.028], [7.736, 0.478, 20.733], [4.187, 8.296, 20.549], [7.793, 4.117, 24.373], [7.815, 8.334, 20.61], [9.547, 9.694, 22.563], [7.882, 9.512, 16.835], [9.739, -0.002, 18.979], [6.044, 4.441, 22.558], [2.416, 7.272, 20.209], [8.05, 2.972, 20.382], [4.296, 6.923, 24.317], [2.543, 6.971, 22.363], [9.555, 6.973, 22.364], [2.638, 3.94, 19.899], [7.793, 5.556, 22.846], [0.537, 2.945, 20.14], [2.541, 4.444, 22.562], [7.794, 0.306, 22.85], [4.296, 9.364, 24.375], [7.793, 9.366, 24.376], [0.797, 9.37, 24.38], [5.273, 6.039, 16.52], [1.718, 6.687, 16.586], [7.679, 5.805, 20.553], [3.539, 2.024, 16.942], [9.227, 4.268, 14.273], [4.787, 0.239, 17.325], [8.62, 9.749, 12.861], [9.909, 7.539, 12.961], [4.295, 4.524, 19.11], [4.292, 9.228, 12.649], [10.177, 5.926, 13.909], [8.018, 7.513, 16.641], [6.09, 3.897, 19.386], [4.125, 4.313, 17.237], [6.653, 0.724, 16.322], [2.908, 0.437, 15.446], [0.769, 8.29, 16.961], [6.295, 7.651, 15.953], [1.694, 0.712, 14.199], [9.292, 3.043, 18.027], [6.908, 3.026, 13.595], [2.369, 0.561, 18.658], [3.502, 6.866, 16.115], [0.64, 5.181, 16.843], [0.946, 9.716, 18.284], [9.12, 6.899, 15.293], [0.922, 2.315, 14.691]]}, "run_times": ["melt and quench of 2 cells with the learned potential PET-MAD, 64 runs (170 atoms): 2,291 to 6,774 s each on 4 vCPUs (AMD EPYC, Intel Xeon).", "r²SCAN relaxation, 128 runs (170 atoms): 118 to 1,296 s each on 16 vCPUs (AMD EPYC, Intel Xeon).", "HSE06 single point, 4 runs (170 atoms): 442 to 1,157 s each on 16 vCPUs (AMD EPYC)."]}